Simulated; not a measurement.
{"material": "amorphous SiO₂/largely crystalline HfO₂ with an oxide layer of 75% B and 25% Ag", "family": "dipole layers between amorphous silica and largely crystalline hafnia", "design": {"dopant": "Ag", "codopant": "B", "share": 75}, "added_cations_1e14_per_cm2": {"Ag": 1.81, "B": 5.44}, "method": "Learned potentials made this structure. NEP89 quenched the two films, and PET-MAD relaxed them, and then, with every mass set to 25 u, melted the middle of the stack at 5000 K, held it at 3200 K for 4.5 ps, cooled it to 1400 K in 9 ps and then to 100 K, and relaxed it. r²SCAN at 500 eV (PAW, Γ point, dipole correction) then relaxed it for up to 12 steps, towards 0.12 eV/Å. Atoms tagged 0 stayed where the potentials put them, and those tagged 2 moved as one body. The undoped stacks' and crystalline oxides' values were calculated beforehand in the DFT code, with the same PAW files. A threshold shift is the vacuum step of a blank, which is the same stack with a layer of HfO₂, less this stack's.", "check_against_measurements": "This method missed its check: for six elements, differences between mean shifts were 0.32 V off, where 0.25 was allowed and predicting no change gives 0.44. That supports a large change's direction, and not its size. The other quantities are unchecked. No measured shift was compared for Ag. No measured shift was compared for B.", "limits": "There is no silicon channel, gate metal or fixed charge, and the layer was put at the interface by hand. The potentials have no explicit long-range electrostatics. PET-MAD's energies favour large dipoles more than r²SCAN's do, so it probably exaggerates differences between layers. The slab's free faces can set its gap. The melt's height is fixed by an assumed volume for each oxide, which the added thickness mostly repeats.", "note": "This is one small glass. Its step scatters from glass to glass by 0.6 to 1.2 V, depending on the layer, so only the mean of many is a prediction. A state's shares are as the DFT code divides it among the atoms, and another division would give other shares.", "zero_of_the_shifts": "The blank only adds HfO₂ to HfO₂, which should shift nothing, yet its vacuum step lies 0.26 ± 0.05 V from that of the stack with no layer, for an unknown cause. So the zero of these shifts is unsure by about that much, and those from the blank were mostly more negative than the measured ones.", "threshold_shift_of_all_cells_V": {"mean": -0.613, "standard_error": 0.095, "cells": 127, "mean_from_the_stack_with_no_layer": -0.352}, "r2SCAN": {"vacuum_step_hafnia_less_silica_eV": -0.571, "slab_gap_eV": 3.617, "highest_filled_state_shares": {"O": 0.37, "Si": 0.0, "Hf": 0.01, "B": 0.02, "Ag": 0.6}, "lowest_empty_state_shares": {"O": 0.5, "Si": 0.07, "Hf": 0.07, "B": 0.03, "Ag": 0.33}, "threshold_shift_V": -0.163, "largest_force_left_eV_per_angstrom": 0.063, "dopants": {"Ag": {"effective_coordination_number": 3.19, "oxygen_bond_angstrom": 2.236, "share_of_its_oxygens_on_Si": 0.33, "share_of_its_oxygens_on_Hf": 0.67}, "B": {"effective_coordination_number": 2.96, "oxygen_bond_angstrom": 1.364, "share_of_its_oxygens_on_Si": 0.62, "share_of_its_oxygens_on_Hf": 0.31}}, "Si_O_Si_bridges": 42, "oxygens_on_one_Si": 12, "O_O_bonds": 0}, "structure_from_the_learned_potentials": {"cell_angstrom": [10.5, 10.5, 29.0], "elements": "O O Si O O O O O O O Si O O O Si Si O O Si Si O O Si Si O O Si O Si Si O Si Si Si Si Si O Si Si O Si O Si O O O O O Si O O O O O O Si O O O O O O O Si O O Si O O O O O O Hf Hf Hf O O O Hf O O O O O Hf O O O Hf Hf Hf O O O Hf O O O O O Hf O O O O O O O Hf O O O O Hf O Hf O O Hf Hf O O O Hf O O O O O Hf O Hf Hf Hf Hf O Hf O O O Hf O Hf O O O O B B Ag O O O O Ag B O O B B B", "tags": "101000101101001011110110100000111000111111111010111100001000001000010111221122212111221111121222212112122121221211111212211122222221111211122221111111111111111111", "positions_angstrom": [[8.76, 9.165, 10.209], [10.096, 2.97, 6.328], [9.656, 10.482, 10.684], [10.276, 7.886, 8.451], [8.275, 9.634, 7.808], [0.673, 5.413, 7.569], [7.989, 4.06, 10.612], [6.567, 9.819, 5.663], [1.313, 6.241, 9.987], [2.352, 1.139, 16.011], [7.968, 6.648, 6.677], [7.137, 5.868, 13.188], [10.433, 0.871, 7.872], [6.603, 4.826, 8.669], [5.798, 9.501, 13.083], [10.237, 1.318, 6.318], [4.614, 2.304, 14.818], [10.197, 3.607, 13.837], [8.767, 3.02, 14.473], [2.345, 5.483, 11.008], [8.426, 7.992, 5.821], [3.116, 0.69, 13.531], [6.38, 4.424, 13.097], [3.906, 7.888, 8.227], [3.628, 6.408, 11.396], [9.047, 0.356, 5.693], [1.273, 0.52, 8.703], [5.052, 3.951, 6.847], [8.095, 9.594, 6.195], [8.754, 8.41, 8.759], [5.769, 4.216, 11.585], [4.896, 7.335, 10.942], [3.18, 2.552, 10.034], [2.573, 0.771, 6.163], [4.541, 2.48, 7.298], [5.128, 10.182, 6.328], [9.725, 10.439, 12.307], [0.015, 4.518, 12.513], [8.802, 10.471, 13.649], [7.318, 10.017, 13.207], [6.616, 4.879, 10.307], [5.475, 8.267, 12.111], [3.604, 1.056, 15.04], [2.889, 4.108, 10.341], [1.522, 5.131, 12.39], [2.347, 10.496, 7.599], [7.509, 3.33, 13.497], [4.578, 6.407, 8.078], [9.241, 3.113, 10.2], [10.403, 3.508, 11.25], [6.197, 6.449, 10.515], [8.903, 1.4, 14.405], [7.896, 7.128, 8.246], [5.435, 1.147, 7.01], [3.135, 2.264, 6.502], [9.962, 4.317, 7.29], [9.289, 9.468, 14.85], [4.354, 2.448, 8.904], [2.32, 7.533, 7.988], [6.473, 6.124, 6.32], [8.878, 5.3, 6.567], [1.109, 0.936, 5.483], [4.302, 8.301, 9.752], [0.96, 6.769, 8.463], [9.624, 3.639, 8.737], [4.681, 8.892, 7.213], [5.628, 5.337, 7.47], [1.879, 1.876, 9.354], [3.78, 10.468, 5.404], [9.06, 1.477, 10.286], [9.416, 5.695, 12.479], [0.643, 10.231, 9.995], [5.808, 5.769, 21.586], [7.063, 2.267, 23.167], [8.55, 3.755, 18.004], [6.007, 2.157, 19.425], [8.531, 5.771, 21.772], [5.809, 2.268, 21.585], [5.771, 0.518, 23.542], [3.497, 7.461, 18.225], [5.769, 7.524, 23.541], [9.936, 0.553, 19.992], [2.118, 2.572, 17.957], [7.413, 2.034, 17.882], [0.516, 4.02, 23.533], [9.647, 7.52, 22.06], [3.823, 4.153, 16.098], [1.943, 7.534, 19.703], [4.71, 3.954, 19.958], [3.189, 0.79, 17.961], [8.687, 0.457, 18.411], [7.065, 9.266, 23.167], [4.679, 0.33, 19.621], [3.283, 2.27, 21.781], [5.811, 9.265, 21.583], [9.646, 4.02, 22.059], [0.517, 0.519, 23.534], [7.196, 3.842, 19.587], [8.533, 9.269, 21.773], [4.626, 2.306, 17.967], [7.188, 7.507, 19.74], [4.395, 7.522, 22.071], [9.887, 7.43, 19.908], [8.212, 7.518, 23.59], [2.958, 4.02, 23.593], [4.634, 7.771, 19.856], [5.77, 4.022, 23.542], [1.978, 4.15, 19.799], [8.21, 4.02, 23.585], [1.808, 9.268, 23.167], [9.901, 4.113, 19.675], [0.516, 7.52, 23.534], [2.525, 9.298, 17.988], [9.943, 2.132, 17.95], [6.258, 5.658, 19.486], [7.444, 9.306, 17.935], [0.786, 2.417, 19.477], [0.559, 5.764, 21.577], [4.772, 8.297, 16.81], [1.809, 5.767, 23.166], [7.064, 5.77, 23.166], [10.257, 6.176, 17.609], [1.917, 0.656, 19.57], [2.33, 5.817, 17.904], [9.646, 0.52, 22.061], [3.281, 9.272, 21.781], [2.957, 0.52, 23.596], [3.281, 5.771, 21.78], [0.556, 2.268, 21.579], [8.212, 0.518, 23.588], [4.397, 0.52, 22.072], [7.246, 0.477, 19.881], [8.659, 7.593, 18.281], [0.96, 9.324, 19.454], [6.119, 9.272, 19.528], [4.397, 4.022, 22.07], [7.762, 5.714, 18.03], [3.506, 4.106, 18.276], [4.841, 5.771, 18.136], [0.558, 9.265, 21.579], [8.529, 2.269, 21.773], [1.81, 2.269, 23.165], [2.955, 7.52, 23.594], [0.858, 5.823, 19.412], [4.465, 0.017, 16.052], [9.103, 7.447, 16.085], [3.496, 1.749, 11.406], [5.312, 8.957, 14.54], [4.544, 3.653, 15.069], [10.218, 6.532, 16.258], [0.852, 2.833, 15.864], [5.092, 0.287, 12.366], [8.673, 3.66, 15.94], [10.004, 9.317, 18.073], [8.674, 7.538, 13.716], [2.215, 5.261, 15.335], [3.896, 0.919, 12.409], [5.197, 4.487, 14.19], [0.443, 6.257, 15.218], [9.032, 8.137, 14.864], [4.87, 9.196, 15.817], [8.414, 6.326, 13.151]]}, "structure_after_r2SCAN": {"cell_angstrom": [10.5, 10.5, 29.0], "elements": "O O Si O O O O O O O Si O O O Si Si O O Si Si O O Si Si O O Si O Si Si O Si Si Si Si Si O Si Si O Si O Si O O O O O Si O O O O O O Si O O O O O O O Si O O Si O O O O O O Hf Hf Hf O O O Hf O O O O O Hf O O O Hf Hf Hf O O O Hf O O O O O Hf O O O O O O O Hf O O O O Hf O Hf O O Hf Hf O O O Hf O O O O O Hf O Hf Hf Hf Hf O Hf O O O Hf O Hf O O O O B B Ag O O O O Ag B O O B B B", "tags": "101000101101001011110110100000111000111111111010111100001000001000010111221122212111221111121222212112122121221211111212211122222221111211122221111111111111111111", "positions_angstrom": [[8.757, 9.169, 10.203], [10.096, 2.97, 6.328], [9.644, 10.499, 10.649], [10.276, 7.886, 8.451], [8.275, 9.634, 7.808], [0.673, 5.413, 7.569], [7.958, 4.04, 10.598], [6.567, 9.819, 5.663], [1.301, 6.247, 9.981], [2.065, 1.111, 15.742], [7.968, 6.648, 6.677], [7.154, 5.743, 13.072], [10.433, 0.871, 7.872], [6.603, 4.826, 8.669], [5.786, 9.519, 13.074], [10.237, 1.318, 6.318], [4.168, 2.395, 14.411], [10.019, 3.613, 13.675], [8.6, 3.034, 14.324], [2.33, 5.478, 10.988], [8.426, 7.992, 5.821], [2.945, 0.483, 13.309], [6.302, 4.357, 12.975], [3.906, 7.888, 8.227], [3.61, 6.398, 11.386], [9.047, 0.356, 5.693], [1.273, 0.52, 8.703], [5.052, 3.951, 6.847], [8.095, 9.594, 6.195], [8.754, 8.41, 8.759], [5.677, 4.188, 11.466], [4.883, 7.331, 10.959], [3.158, 2.56, 10.001], [2.573, 0.771, 6.163], [4.541, 2.48, 7.298], [5.128, 10.182, 6.328], [9.727, 10.534, 12.264], [-0.046, 4.533, 12.401], [8.763, 10.527, 13.568], [7.293, 10.078, 13.081], [6.6, 4.881, 10.287], [5.421, 8.233, 12.177], [3.306, 1.072, 14.771], [2.873, 4.114, 10.311], [1.482, 5.111, 12.348], [2.347, 10.496, 7.599], [7.339, 3.163, 13.311], [4.578, 6.407, 8.078], [9.205, 3.093, 10.172], [10.405, 3.486, 11.17], [6.194, 6.459, 10.521], [8.816, 1.415, 14.407], [7.896, 7.128, 8.246], [5.435, 1.147, 7.01], [3.135, 2.264, 6.502], [9.962, 4.317, 7.29], [9.238, 9.439, 14.674], [4.354, 2.448, 8.904], [2.32, 7.533, 7.988], [6.473, 6.124, 6.32], [8.878, 5.3, 6.567], [1.109, 0.936, 5.483], [4.306, 8.297, 9.755], [0.96, 6.769, 8.463], [9.624, 3.639, 8.737], [4.681, 8.892, 7.213], [5.628, 5.337, 7.47], [1.859, 1.9, 9.309], [3.78, 10.468, 5.404], [9.013, 1.465, 10.219], [9.398, 5.738, 12.241], [0.642, 10.235, 9.989], [5.608, 5.929, 21.215], [6.863, 2.427, 22.797], [8.356, 3.984, 17.726], [5.831, 2.326, 19.072], [8.331, 5.931, 21.402], [5.609, 2.428, 21.215], [5.571, 0.678, 23.172], [3.261, 7.612, 17.975], [5.569, 7.684, 23.171], [9.727, 0.709, 19.61], [1.948, 2.684, 17.63], [7.238, 2.231, 17.555], [0.316, 4.18, 23.163], [9.447, 7.679, 21.69], [3.584, 4.238, 15.806], [1.754, 7.664, 19.398], [4.507, 4.15, 19.586], [3.009, 0.918, 17.698], [8.494, 0.629, 18.03], [6.865, 9.426, 22.797], [4.454, 0.499, 19.298], [3.083, 2.43, 21.411], [5.611, 9.424, 21.213], [9.446, 4.179, 21.689], [0.317, 0.679, 23.164], [6.977, 4.039, 19.258], [8.333, 9.428, 21.403], [4.44, 2.459, 17.634], [6.983, 7.709, 19.361], [4.195, 7.682, 21.701], [9.708, 7.579, 19.519], [8.012, 7.677, 23.22], [2.758, 4.179, 23.223], [4.449, 7.839, 19.556], [5.57, 4.182, 23.172], [1.771, 4.29, 19.436], [8.01, 4.179, 23.215], [1.608, 9.428, 22.796], [9.696, 4.254, 19.388], [0.316, 7.679, 23.164], [2.314, 9.417, 17.656], [9.761, 2.323, 17.591], [6.004, 5.856, 19.122], [7.324, 9.472, 17.535], [0.582, 2.55, 19.127], [0.359, 5.923, 21.207], [4.858, 8.77, 16.996], [1.609, 5.927, 22.795], [6.864, 5.929, 22.796], [9.974, 6.059, 17.283], [1.703, 0.784, 19.251], [2.098, 5.99, 17.557], [9.446, 0.68, 21.691], [3.081, 9.432, 21.411], [2.757, 0.68, 23.226], [3.082, 5.931, 21.409], [0.356, 2.427, 21.209], [8.012, 0.678, 23.218], [4.197, 0.68, 21.702], [7.016, 0.599, 19.458], [8.447, 7.751, 17.932], [0.743, 9.456, 19.1], [5.876, 9.412, 19.055], [4.197, 4.182, 21.7], [7.488, 5.899, 17.687], [3.298, 4.256, 17.933], [4.604, 5.956, 17.737], [0.358, 9.424, 21.209], [8.329, 2.428, 21.402], [1.61, 2.429, 22.795], [2.755, 7.679, 23.224], [0.649, 5.945, 19.074], [4.306, 0.215, 15.818], [8.861, 7.413, 15.791], [3.478, 1.725, 11.335], [5.419, 9.054, 14.609], [4.292, 3.707, 14.792], [9.92, 6.442, 15.948], [0.681, 2.914, 15.623], [5.042, 0.257, 12.323], [8.409, 3.85, 15.671], [9.836, 9.451, 17.698], [8.559, 7.577, 13.421], [1.971, 5.325, 15.051], [3.817, 0.828, 12.289], [5.128, 4.5, 14.053], [0.12, 6.178, 14.882], [8.901, 8.133, 14.596], [4.905, 9.463, 15.814], [8.375, 6.314, 12.937]]}, "run_times": ["melt and quench of 2 cells with the learned potential PET-MAD, 64 runs (162 atoms): 2,825 to 5,617 s each on 4 vCPUs (AMD EPYC, Intel Xeon).", "r²SCAN relaxation, 127 runs (162 atoms): 125 to 1,172 s each on 16 vCPUs (AMD EPYC, Intel Xeon).", "HSE06 single point, 4 runs (162 atoms): 470 to 717 s each on 16 vCPUs (AMD EPYC, Intel Xeon)."]}